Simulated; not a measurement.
{"step": "a step that breaks Ga137–O151, Ga138–F267 and O268–H270 and forms Ga136–O153, Ga137–O268 and F267–H270, which the search gave in place of Ga–F + H₂O → Ga–OH + HF", "site": "a dangling bond on Ga, backed by three N", "place": "0.7 Å into the GaN from interface 1, the Ga face, (0001), of GaN under SiO₂", "stack": "SiO₂ on the polar faces of GaN", "model": "The clean cell has 266 atoms and is 11.5 × 11.5 Å in the plane. It repeats 12 Å of GaN and 13 Å of amorphous SiO₂, with no vacuum. In the plane the GaN has r²SCAN's lattice constant (a = 3.184 Å). The film is one small, fully bonded network of about 2.3 g/cm³, which stands in for the glass. Interface 1 has 12 Ga–O bonds to the film. Interface 2 has seven N–Si and four N–Ga bonds to the film, with four Ga atoms in the film beside it. Both faces' bonding was chosen by counting electrons, to fill every bond and to offset the crystal's polarisation. The cell has one threefold Ga atom and three threefold O atoms. The cell is one of 48 networks that were annealed by switching bonds under a model of springs, with six H atoms on chosen sorts of site. The learned potential PET-MAD relaxed the lowest, and r²SCAN chose among eight for a low energy, a clean gap, a small field in the channel and a usual density. The cell was aged until 47 anneals and pushes with PET-MAD proposed nothing that r²SCAN put 0.01 eV lower. r²SCAN then relaxed its atoms and its period. A real interface has many local structures, and this is only one.", "method": "Plane-wave PAW DFT in our DFT code, with waves that fade out about a cutoff of 510 eV and end at 561, the one k-point (¼, ¼, ¼) and 0.01 eV of Gaussian smearing. A model of springs sketched routes for this step, with its possible partners and the sides from which they meet. PET-MAD and another learned potential followed those, and proposed 3 routes. The meta-GGA r²SCAN took a single point at each one's top, and relaxed the ends of each, with all atoms free in a fixed lattice. It ran a climbing-image nudged elastic band of five inner images on 2 of them, and the one with about the lowest top is given, with a preference for the named bonds and for low ends. The screened hybrid HSE06 then relaxed that route's ends and band again. The values in the double range-separated hybrid HISS are single points on HSE06's structures. The values in r²SCAN+rVV10 and the GGA RPBE are single points on r²SCAN's structures. The periodic images of each stage's fitted dipole are removed by this study's own model of layered dielectrics. Every functional's start, top and end were solved with a search for lower electronic states. This is one step at one site of one model, and another mechanism can be lower. The energies have no vibrations, tunnelling or temperature.", "known_errors": "Against 10 measured activation energies of H₂'s reaction with dangling bonds and of the H's loss, with zero-point terms, HSE06 was 0.35 eV off on average (16% of their size). That missed our marks, but beat predicting no change between like cases. The others' mean misses were: HISS 0.36 eV (17%), r²SCAN 0.39 eV (18%). At the Si and Ge of a channel, its barriers counted from H₂ in the gas were on average 0.33 eV too low (21%), and its energies to free an H atom 0.48 eV too high (18%). Some of the measured barriers count from H₂ dissolved in the oxide, which could move that first error by 0.1 eV (6%) either way. Those are all in Si, SiGe, SiC or SiO₂, and no other material's, passivant's or step's energy was checked. In 162 cases drawn at random, a wider search from another seed found a top over 0.1 eV lower in r²SCAN for 11, by up to 1.05 eV (65% of its barrier). In 124 cases, VASP's r²SCAN barrier on the same structures differed by 0.01 eV on average (0.9%). A site alone was relaxed once from the clean stack's structure, with no search for lower forms. ", "notes": ["The path was begun for the named step, so a more direct one between these ends can be much lower.", "In HSE06 and r²SCAN the program warned that an end may lie above its minimum, which would make the barrier from it too low.", "In HSE06 and r²SCAN an atom over 5 Å away moves by over 0.4 Å between the ends, so the energies may include a change in the stack itself.", "In r²SCAN the step between the relaxed ends differs from its name, as O226–H270 also forms.", "In r²SCAN the path dips at least 0.09 eV under its end on that side of the top, so the barrier from that dip is higher.", "The two paths differ in whether Ga138–F267 and O226–H270 change, so some of the functionals' spread may come from that."], "conventions": "The reaction energy is the end's less the start's. Each is this route's own local minimum, with the reactants or the products side by side, and their lowest form can lie well under it. Atoms keep their numbers in the clean stack, but for added ones and the site's own H, which follow those, and z runs across the layers. Each near atom is given in one periodic image, so a bond may cross the cell's edge. An IAO charge is an atom's charge in our DFT code's intrinsic atomic orbitals.", "bonds_in_HSE06": {"broken": ["Ga137–O151", "Ga138–F267", "O268–H270"], "formed": ["Ga136–O153", "Ga137–O268", "F267–H270"]}, "barrier_eV": {"HSE06": 1.47, "HISS": 1.61, "r²SCAN": 1.42, "r²SCAN+rVV10": 1.4, "RPBE": 1.34}, "reverse_barrier_eV": {"HSE06": 0.08, "HISS": 0.04, "r²SCAN": 0.07, "r²SCAN+rVV10": 0.07, "RPBE": 0.1}, "reaction_energy_eV": {"HSE06": 1.39, "HISS": 1.56, "r²SCAN": 1.35, "r²SCAN+rVV10": 1.33, "RPBE": 1.24}, "eV over the neutral passivated site alone and H₂O in the gas": {"start": {"HSE06": -1.32, "HISS": -1.48, "r²SCAN": -1.56, "r²SCAN+rVV10": -1.78, "RPBE": -0.74}, "top": {"HSE06": 0.15, "HISS": 0.12, "r²SCAN": -0.13, "r²SCAN+rVV10": -0.38, "RPBE": 0.61}, "end": {"HSE06": 0.08, "HISS": 0.08, "r²SCAN": -0.2, "r²SCAN+rVV10": -0.45, "RPBE": 0.51}}, "agreement_of_the_functionals": {"spread_of_the_barrier": "0.27 eV, or 18% of HSE06's barrier", "all_give_the_reaction_energy_one_sign": true}, "paths": {"HSE06": {"distance_along_it_angstrom": [0.0, 0.95, 1.57, 3.1, 4.23, 5.19, 5.93], "uncorrected_energy_eV": [0.0, 0.03, 0.04, 0.48, 1.47, 1.41, 1.4], "lengths_angstrom": {"Ga136–O153": [3.07, 2.99, 2.89, 2.6, 2.56, 2.36, 2.28], "Ga137–O151": [2.08, 2.1, 2.14, 2.28, 2.32, 2.46, 2.44], "Ga137–O268": [3.32, 3.27, 3.21, 2.66, 2.14, 2.0, 2.01], "Ga138–F267": [1.78, 1.8, 1.81, 1.86, 2.06, 1.98, 2.28], "Ga138–O268": [3.6, 3.42, 3.34, 2.92, 2.9, 2.7, 2.56], "F267–H270": [2.27, 1.72, 1.59, 1.38, 0.97, 1.24, 1.0], "O268–H270": [0.98, 0.98, 0.99, 1.04, 2.2, 2.75, 2.81]}}, "r²SCAN": {"distance_along_it_angstrom": [0.0, 1.06, 2.4, 3.25, 4.36, 5.09, 6.26], "uncorrected_energy_eV": [0.0, 0.03, 0.16, 0.49, 1.43, 1.28, 1.37], "lengths_angstrom": {"Ga136–O153": [3.05, 2.96, 2.68, 2.5, 2.47, 2.53, 2.25], "Ga137–O151": [2.07, 2.09, 2.19, 2.24, 2.29, 2.36, 2.4], "Ga137–O268": [3.28, 3.26, 2.94, 2.58, 2.13, 2.06, 2.01], "Ga138–F267": [1.79, 1.81, 1.82, 1.87, 2.05, 1.87, 2.19], "Ga138–O268": [3.57, 3.4, 3.17, 2.9, 2.89, 2.84, 2.55], "O226–H270": [1.76, 2.19, 2.33, 2.39, 1.67, 1.03, 1.38], "F267–H270": [2.25, 1.65, 1.54, 1.37, 0.98, 1.5, 1.03], "O268–H270": [0.99, 0.99, 1.0, 1.05, 2.19, 2.63, 2.75]}}}, "hydrogen's_vibrations_in_r²SCAN": {"moving_atoms_with_all_others_held": ["H270"], "harmonic_modes_per_cm": {"start": [809, 1143, 3194], "top": [256, 1006, 2869], "end": [932, 1278, 1985]}, "note": "The top's unstable mode needs atoms that are held here, so it isn't among these, and the top's zero-point term keeps a mode too many.", "zero_point_energy_to_add_eV": {"barrier": {"H": -0.063, "D": -0.044}, "reverse_barrier": {"H": -0.004, "D": -0.003}, "reaction_energy": {"H": -0.059, "D": -0.042}}}, "rates": {"about": "Estimates as (kT/h) exp(−barrier/kT), with any zero-point term above, and with no entropy or tunnelling. They are for atoms that already lie as at that end, so the supply of a reactant isn't in them. A barrier under 0.15 eV has none, nor has a path with no top between its ends, or an end that is held or that lies over a dip. The isotope ratio is from the harmonic partition functions of the modes above. An error of 0.1 eV is a factor of 18 at 125 °C, and of 6 at 400 °C.", "forward at 125 °C": {"log10_per_second": {"HSE06": -4.9, "HISS": -6.7, "r²SCAN": -4.3, "r²SCAN+rVV10": -4.0, "RPBE": -3.2}, "spread_in_decades": 3.5, "rate_over_that_with_D_for_every_moving_H": 1.5}, "forward at 400 °C": {"log10_per_second": {"HSE06": 2.6, "HISS": 1.6, "r²SCAN": 3.0, "r²SCAN+rVV10": 3.1, "RPBE": 3.6}, "spread_in_decades": 2.0, "rate_over_that_with_D_for_every_moving_H": 1.2}}, "electrons_in_HSE06": {"gap of GaN, eV": 3.21, "start": {"iao_charges": {"F267": -0.55, "O268": -0.64, "H269": 0.41, "H270": 0.41, "Ga138": 1.0}}, "top": {"iao_charges": {"F267": -0.38, "O268": -0.74, "H269": 0.41, "H270": 0.47, "Ga138": 0.97}}, "end": {"iao_charges": {"F267": -0.43, "O268": -0.72, "H269": 0.4, "H270": 0.44, "Ga138": 0.98}}}, "ends_in_HSE06": {"start": [{"atom": "F267", "bonds_angstrom": {"Ga138": 1.783}}, {"atom": "O268", "bonds_angstrom": {"H270": 0.984, "H269": 0.986, "Ga136": 1.947}, "bond_angles_degrees": [105.8, 110.7, 127.9]}, {"atom": "H269", "bonds_angstrom": {"O268": 0.986}}, {"atom": "H270", "bonds_angstrom": {"O268": 0.984}}, {"atom": "Ga138", "bonds_angstrom": {"F267": 1.783, "N125": 1.907, "N124": 1.92, "N122": 1.933}, "bond_angles_degrees": [94.5, 110.1, 110.8, 112.1, 112.5, 116.0]}], "end": [{"atom": "F267", "bonds_angstrom": {"H270": 1.002}}, {"atom": "O268", "bonds_angstrom": {"H269": 0.962, "Ga137": 2.005, "Ga136": 2.061}, "bond_angles_degrees": [95.0, 123.9, 132.1]}, {"atom": "H269", "bonds_angstrom": {"O268": 0.962}}, {"atom": "H270", "bonds_angstrom": {"F267": 1.002}}, {"atom": "Ga138", "bonds_angstrom": {"N122": 1.897, "N124": 1.901, "N125": 1.924}, "bond_angles_degrees": [108.6, 114.5, 118.5]}]}, "near_atoms_in_HSE06_angstrom": {"start": {"H270": [-0.42, -1.43, 0.21], "F267": [0.91, 0.19, -0.66], "O226": [-0.6, -0.4, 1.64], "O268": [-0.49, -2.14, -0.45], "Si198": [0.9, 0.26, 1.93], "O266": [1.98, -0.84, 1.44], "H269": [-1.06, -2.88, -0.12], "Ga138": [1.21, 0.35, -2.41], "O259": [1.21, 1.75, 1.41], "Si189": [-2.2, -0.59, 1.95], "N122": [-0.58, -0.17, -2.92], "O242": [-2.87, 0.51, 0.98], "Ga136": [-0.9, -1.98, -2.35], "Ga148": [-1.88, 1.18, -2.39], "H155": [0.17, 3.23, -0.7], "O228": [-2.6, -2.09, 1.49], "O152": [-2.36, 2.33, -0.91], "Si191": [3.39, -1.33, 0.84], "O151": [3.32, -1.66, -0.78], "N125": [1.74, 2.12, -2.9], "Ga137": [2.24, -2.65, -2.26], "N124": [2.5, -0.93, -3.05], "Ga141": [0.39, 3.33, -2.2], "Si185": [-3.5, -2.91, 0.4], "O153": [-2.49, -3.84, -0.5], "N121": [0.45, -3.3, -2.79], "Ga107": [-0.54, -0.2, -4.89], "O154": [0.28, -5.45, -0.36], "Ga110": [1.71, 2.11, -4.84], "N93": [1.23, 0.34, -5.51]}, "top, those over 0.1 Å from the start": {"H270": [0.0, 0.0, 0.0], "F267": [0.39, 0.65, -0.6], "O226": [-0.48, -0.19, 1.61], "O268": [0.41, -1.99, -0.84], "Si198": [1.0, 0.39, 2.06], "O266": [2.05, -0.63, 1.39], "H269": [0.27, -2.55, -0.07], "Ga138": [1.1, 0.29, -2.5], "O259": [1.28, 1.9, 1.56], "Si189": [-2.08, -0.53, 1.91], "N122": [-0.67, -0.27, -2.91], "Ga136": [-0.96, -2.15, -2.27], "Ga148": [-1.95, 1.12, -2.43], "H155": [0.1, 3.33, -0.7], "O228": [-2.36, -2.04, 1.42], "Si191": [3.48, -1.19, 0.86], "O151": [3.39, -1.53, -0.72], "N125": [1.66, 2.06, -2.86], "Ga137": [1.95, -2.67, -2.15], "N124": [2.39, -0.99, -3.0], "Si185": [-3.26, -2.86, 0.32], "O153": [-2.26, -3.68, -0.68], "N121": [0.31, -3.44, -2.95], "Ga107": [-0.62, -0.27, -4.89], "O154": [0.48, -5.32, -0.41]}, "end, those over 0.1 Å from the start": {"H270": [-0.42, 0.43, 0.29], "F267": [-0.16, 0.8, -0.6], "O226": [-0.52, -0.06, 1.62], "O268": [0.6, -1.87, -0.97], "Si198": [1.03, 0.4, 2.04], "O266": [1.99, -0.68, 1.34], "H269": [0.68, -1.86, -0.02], "Ga138": [1.06, 0.19, -2.43], "O259": [1.32, 1.88, 1.49], "Si189": [-2.13, -0.46, 1.94], "N122": [-0.71, -0.32, -2.92], "Ga136": [-1.0, -2.19, -2.22], "H155": [0.09, 3.39, -0.68], "O228": [-2.34, -1.98, 1.43], "O152": [-2.46, 2.37, -0.95], "Si191": [3.49, -1.17, 0.86], "O151": [3.45, -1.48, -0.72], "N125": [1.63, 1.99, -2.81], "Ga137": [1.95, -2.7, -2.2], "N124": [2.41, -1.01, -3.02], "Ga141": [0.3, 3.28, -2.2], "Si185": [-3.19, -2.79, 0.28], "O153": [-2.14, -3.52, -0.75], "N121": [0.29, -3.45, -2.94], "Ga107": [-0.63, -0.29, -4.88], "O154": [0.52, -5.33, -0.41], "Ga110": [1.63, 2.03, -4.79], "N93": [1.15, 0.27, -5.48]}}, "other_routes_in_r²SCAN": ["It came to the given one's energies again."], "run_times": ["r²SCAN relaxation in our DFT code (266 atoms): 59 s on 16 vCPUs (AMD EPYC).", "r²SCAN single point with a search for lower states in our DFT code, 2 runs (266 atoms): 150 to 203 s each on 16 vCPUs (AMD EPYC).", "sketches of the reaction's routes from a model of springs: 6 s on 2 vCPUs (AMD EPYC).", "searches for saddles and their ends with a learned potential, and not DFT (269 atoms): 28 s on one shared H100.", "r²SCAN single point in our DFT code, 3 runs (269 atoms): 45 to 123 s each on 16 vCPUs (AMD EPYC, Intel Xeon).", "r²SCAN relaxation of a reaction's end in our DFT code, 7 runs (266 to 269 atoms): 108 to 648 s each on 16 vCPUs (AMD EPYC, Intel Xeon, Intel Xeon Platinum 8488C).", "search of the reaction's routes with the learned potential PET-MAD (269 atoms): 986 s on 16 vCPUs (AMD EPYC).", "r²SCAN elastic band in our DFT code, 2 runs (269 atoms): 5,179 to 5,252 s each on 16 vCPUs (Intel Xeon).", "r²SCAN relaxation of a reaction's end in our DFT code, 3 runs (269 atoms): 9 to 20 s each on one H100.", "r²SCAN single point with a search for lower states in our DFT code, 3 runs (269 atoms): 13 s each on one H100.", "HSE06 relaxation in our DFT code (266 atoms): 371 s on 16 vCPUs (AMD EPYC).", "HSE06 single point with a search for lower states in our DFT code (266 atoms): 41 s on one H200.", "HSE06 relaxation of a reaction's end in our DFT code, 3 runs (266 to 269 atoms): 17 to 20 s each on one H100.", "HSE06 elastic band in our DFT code (269 atoms): 125 s on one H100.", "HSE06 single point with a search for lower states in our DFT code, 4 runs (266 to 269 atoms): 39 to 41 s each on one H100.", "HISS single point with a search for lower states in our DFT code, 4 runs (266 to 269 atoms): 55 to 57 s each on one H100.", "HISS single point with a search for lower states in our DFT code (266 atoms): 93 s on one H200.", "RPBE single point with a search for lower states in our DFT code, 3 runs (269 atoms): 11 to 12 s each on one H100.", "RPBE single point with a search for lower states in our DFT code, 2 runs (266 atoms): 166 to 436 s each on 16 vCPUs (AMD EPYC, Intel Xeon).", "r²SCAN+rVV10 single point with a search for lower states in our DFT code, 3 runs (269 atoms): 13 s each on one H100.", "r²SCAN+rVV10 single point with a search for lower states in our DFT code, 2 runs (266 atoms): 204 to 564 s each on 16 vCPUs (AMD EPYC, Intel Xeon).", "r²SCAN displacements of hydrogen in our DFT code, 3 runs (269 atoms): 314 to 423 s each on 16 vCPUs (AMD EPYC 9755, Intel Xeon 6975P-C)."]}